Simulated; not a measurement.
{"material": "amorphous Sr₀.₇Hf₀.₃O₁.₃ on InGaSb₂", "family": "amorphous insulators on silicon, germanium and other cubic channels", "design": {"channel": "InGaSb2", "host": "Sr", "guest": "Hf", "share": 0.3, "nitrogen": 0}, "what": "one periodic stack of amorphous Sr₀.₇Hf₀.₃O₁.₃ and InGaSb₂(001), with two interfaces", "formula": "Ga24Hf21In24Sr49O103Sb40", "method": "A stack is periodic, with two abrupt interfaces on InGaSb₂(001), and has no native oxide, interlayer, hydrogen or fixed charge. Both of the channel's faces end in Ga and In. The insulator has just enough extra anions to take the electrons of the faces' cut bonds. The channel is an unstrained, ordered cell of eight atoms, and not a random alloy. The insulator was melted and quenched between the faces by the learned potential PET-MAD, with every mass set to 25 u, under restraints that keep the channel whole, its back bonds free of anions, the anions apart and the film unpolarised. Then r²SCAN relaxed it for up to about eight steps at one k-point, with the channel's inner planes held, and lined up the two sides by the potentials at their atoms. The insulator's edges are medians over 6 cells of the glass alone, which PET-MAD quenched and r²SCAN relaxed. They are from PBE0 with 1/ε∞ of exact exchange, in one snapshot of PET-MAD's zero-point and 300 K vibrations. The channel's edges are HSE06's at r²SCAN's lattice, with the valence edge raised as spin–orbit coupling raises r²SCAN's. The code is our DFT code, but for the channel's lattice and spin–orbit shift and the glass's ε∞, which are VASP's.", "check_against_measurements": {"summary": "This method failed its check, against internal photoemission from one group on 12 channels and photoemission from seven groups on silicon. Between channels, a change in the insulator's conduction edge over the channel's valence edge was 0.68 eV off (root mean square), where 0.5 was allowed and predicting no change gives 0.70. A change of insulator was 0.69 eV off for electrons, against 0.64, and 0.87 for holes, against 0.92. Without silica, both were about twice as far off as predicting no change. Against internal photoemission, the conduction edges of insulators other than silica lay 0.5 eV too low on silicon, on average, and 0.5 eV too high on germanium. Barriers for holes were 0.7 eV too high on average, and Al₂O₃'s and HfO₂'s on silicon 0.9 to 2.3 eV too high. Nine of the alloy channels weren't compared, SiGe among them. The channel's gap, which the barrier for electrons subtracts, is unchecked, as are the density, the permittivity and the bonds.", "properties": {}}, "caveats": ["The potential feels no long-range field, and it sets where the ions near the interface end up, and so the interface's dipole. Melting eight pairs again in r²SCAN moved their mean barriers by up to 0.7 eV, and the standard errors leave that out.", "A stack has a gap if r²SCAN gives it over 0.3 eV at its one k-point. The others are averaged in, and the mean is unsound if they are the majority.", "By our own rule, a cell is partly crystallised if its cations' strongest Bragg peak is over half a perfect crystal's. Glassy ones have 0.15 to 0.4 of it, and some lie between.", "The hybrid's gaps of these glasses can miss those of real films by about 2 eV either way. Silica's is 9.9 eV against a measured 8.9 (Afanas'ev and Stesmans, 2000)."], "caution": "Some of these results are doubtful; see the notes after them.", "this_stack": {"electron_barrier_ev": 2.914, "hole_barrier_ev": 2.289, "r2scan_gap_at_one_k_point_ev": 0.919}, "mean_of_all_stacks": {"electron_barrier_ev": 2.58, "hole_barrier_ev": 2.623, "percent_with_a_gap": 90.0}, "partly_crystallised": false, "strongest_bragg_peak_of_the_cations": 0.213, "mean_atom_of_the_channel_faces": {"bonds_to_insulator_anions": 1.938, "bonds_to_insulator_cations": 0.0, "bonds_along_the_face": 0.0, "share_with_under_four_bonds": 0.062}, "largest_force_left_ev_angstrom": 0.03, "quench_ps": 13.8, "structure_from_learned_potential": {"lattice_angstrom": [[12.697, 0.0, 0.0], [0.0, 12.697, 0.0], [0.0, 0.0, 36.851]], "sites_fractional": [["Ga", 0.9918, 0.962, 0.4387], ["In", 0.2954, 0.2581, 0.4328], ["Ga", 0.0391, 0.5454, 0.4166], ["In", 0.229, 0.7248, 0.4308], ["Ga", 0.518, 0.0275, 0.4367], ["In", 0.7183, 0.2259, 0.4348], ["Ga", 0.4617, 0.4857, 0.4343], ["In", 0.7783, 0.7773, 0.4346], ["Sb", 0.1218, 0.3657, 0.3935], ["Sb", 0.3927, 0.1205, 0.3855], ["Sb", 0.1139, 0.8702, 0.3879], ["Sb", 0.3784, 0.6222, 0.3873], ["Sb", 0.6089, 0.3747, 0.3901], ["Sb", 0.8867, 0.1196, 0.3977], ["Sb", 0.6199, 0.8801, 0.3924], ["Sb", 0.8746, 0.6304, 0.3857], ["Ga", 0.9948, 0.2457, 0.348], ["In", 0.2481, 0.9987, 0.3452], ["Ga", 0.9993, 0.751, 0.3435], ["In", 0.2452, 0.4944, 0.3449], ["Ga", 0.5028, 0.2525, 0.3442], ["In", 0.7554, 0.0044, 0.3475], ["Ga", 0.504, 0.7532, 0.3461], ["In", 0.7426, 0.492, 0.3449], ["Sb", 0.1164, 0.125, 0.3015], ["Sb", 0.3836, 0.375, 0.3015], ["Sb", 0.1164, 0.625, 0.3015], ["Sb", 0.3836, 0.875, 0.3015], ["Sb", 0.6164, 0.125, 0.3015], ["Sb", 0.8836, 0.375, 0.3015], ["Sb", 0.6164, 0.625, 0.3015], ["Sb", 0.8836, 0.875, 0.3015], ["Ga", 0.0, 0.0, 0.2584], ["In", 0.25, 0.25, 0.2584], ["Ga", 0.0, 0.5, 0.2584], ["In", 0.25, 0.75, 0.2584], ["Ga", 0.5, 0.0, 0.2584], ["In", 0.75, 0.25, 0.2584], ["Ga", 0.5, 0.5, 0.2584], ["In", 0.75, 0.75, 0.2584], ["Sb", 0.1164, 0.375, 0.2154], ["Sb", 0.3836, 0.125, 0.2154], ["Sb", 0.1164, 0.875, 0.2154], ["Sb", 0.3836, 0.625, 0.2154], ["Sb", 0.6164, 0.375, 0.2154], ["Sb", 0.8836, 0.125, 0.2154], ["Sb", 0.6164, 0.875, 0.2154], ["Sb", 0.8836, 0.625, 0.2154], ["Ga", 0.0, 0.25, 0.1723], ["In", 0.25, 0.0, 0.1723], ["Ga", 0.0, 0.75, 0.1723], ["In", 0.25, 0.5, 0.1723], ["Ga", 0.5, 0.25, 0.1723], ["In", 0.75, 0.0, 0.1723], ["Ga", 0.5, 0.75, 0.1723], ["In", 0.75, 0.5, 0.1723], ["Sb", 0.1164, 0.125, 0.1292], ["Sb", 0.3836, 0.375, 0.1292], ["Sb", 0.1164, 0.625, 0.1292], ["Sb", 0.3836, 0.875, 0.1292], ["Sb", 0.6164, 0.125, 0.1292], ["Sb", 0.8836, 0.375, 0.1292], ["Sb", 0.6164, 0.625, 0.1292], ["Sb", 0.8836, 0.875, 0.1292], ["Ga", 0.0041, 0.9949, 0.089], ["In", 0.2472, 0.2523, 0.083], ["Ga", 0.0037, 0.4966, 0.0837], ["In", 0.2573, 0.7427, 0.0852], ["Ga", 0.4991, 0.0003, 0.086], ["In", 0.7523, 0.2462, 0.0871], ["Ga", 0.4962, 0.503, 0.0872], ["In", 0.7603, 0.7399, 0.0865], ["Sb", 0.1109, 0.3726, 0.0356], ["Sb", 0.3877, 0.1244, 0.0393], ["Sb", 0.1218, 0.8767, 0.0458], ["Sb", 0.3872, 0.6173, 0.0384], ["Sb", 0.6199, 0.3809, 0.0475], ["Sb", 0.8784, 0.1056, 0.0474], ["Sb", 0.629, 0.8739, 0.0466], ["Sb", 0.8858, 0.6172, 0.0391], ["Ga", 0.9844, 0.2237, 0.0021], ["In", 0.2068, 0.0442, 0.0036], ["Ga", 0.0062, 0.7532, 0.0019], ["In", 0.283, 0.4614, 0.9924], ["Ga", 0.5021, 0.2707, 0.0034], ["In", 0.7889, 0.9508, 0.0001], ["Ga", 0.5393, 0.7362, 0.0046], ["In", 0.7212, 0.5164, 0.9986], ["O", 0.0909, 0.0969, 0.896], ["O", 0.9459, 0.9289, 0.8852], ["Hf", 0.7509, 0.7579, 0.5292], ["Hf", 0.2992, 0.5787, 0.8888], ["O", 0.826, 0.8905, 0.7264], ["Sr", 0.4277, 0.9989, 0.7299], ["O", 0.0116, 0.9872, 0.5863], ["Sr", 0.7671, 0.0188, 0.88], ["O", 0.248, 0.2268, 0.8328], ["O", 0.5187, 0.5624, 0.4706], ["O", 0.1994, 0.1158, 0.5932], ["O", 0.7052, 0.3201, 0.5969], ["Sr", 0.5143, 0.5913, 0.5532], ["Sr", 0.404, 0.3331, 0.9168], ["O", 0.314, 0.3364, 0.6887], ["O", 0.5268, 0.3535, 0.7057], ["O", 0.9864, 0.9785, 0.6687], ["Sr", 0.4667, 0.6976, 0.7881], ["Hf", 0.8315, 0.3821, 0.7275], ["Hf", 0.3444, 0.335, 0.8134], ["O", 0.7237, 0.2124, 0.8985], ["Sr", 0.6501, 0.1285, 0.6176], ["Sr", 0.368, 0.5204, 0.6321], ["Sr", 0.762, 0.2282, 0.5395], ["O", 0.4642, 0.8914, 0.8142], ["O", 0.5997, 0.4256, 0.5378], ["O", 0.4948, 0.7669, 0.5308], ["Sr", 0.8216, 0.7878, 0.9247], ["O", 0.1016, 0.6765, 0.9747], ["O", 0.9026, 0.7645, 0.5352], ["O", 0.3916, 0.3739, 0.454], ["Sr", 0.177, 0.9927, 0.6919], ["O", 0.7008, 0.2526, 0.8099], ["Sr", 0.1311, 0.3804, 0.7207], ["O", 0.8999, 0.6861, 0.7222], ["Hf", 0.5327, 0.4809, 0.8477], ["O", 0.7205, 0.6547, 0.893], ["Sr", 0.9214, 0.5748, 0.7753], ["Sr", 0.6886, 0.499, 0.4844], ["Sr", 0.0448, 0.4363, 0.6242], ["Hf", 0.5568, 0.3433, 0.5833], ["O", 0.4766, 0.312, 0.8526], ["O", 0.3352, 0.8352, 0.7058], ["Sr", 0.5921, 0.2344, 0.7536], ["O", 0.016, 0.4331, 0.9141], ["O", 0.6658, 0.8013, 0.7932], ["O", 0.4538, 0.9553, 0.4724], ["O", 0.2431, 0.4142, 0.7774], ["O", 0.7238, 0.6938, 0.4799], ["O", 0.9629, 0.3941, 0.7537], ["Sr", 0.6837, 0.0043, 0.7066], ["O", 0.2236, 0.9758, 0.8598], ["Sr", 0.4031, 0.9261, 0.6406], ["O", 0.4809, 0.8128, 0.9676], ["Sr", 0.935, 0.1713, 0.6845], ["O", 0.4109, 0.2351, 0.7803], ["O", 0.6613, 0.4076, 0.864], ["O", 0.0159, 0.2589, 0.6355], ["O", 0.1289, 0.3522, 0.5405], ["O", 0.5479, 0.4813, 0.6131], ["O", 0.848, 0.6948, 0.8241], ["O", 0.1506, 0.6366, 0.8929], ["Sr", 0.0563, 0.7775, 0.4972], ["O", 0.5861, 0.0861, 0.8483], ["O", 0.1004, 0.6298, 0.4492], ["O", 0.8143, 0.0801, 0.5817], ["O", 0.9233, 0.5765, 0.6177], ["Sr", 0.3863, 0.1376, 0.5791], ["Hf", 0.9081, 0.6004, 0.6726], ["Sr", 0.8229, 0.4926, 0.8977], ["Sr", 0.3817, 0.077, 0.8207], ["O", 0.4542, 0.5117, 0.8933], ["O", 0.4077, 0.3577, 0.9809], ["O", 0.0582, 0.868, 0.8193], ["O", 0.0696, 0.9711, 0.4801], ["Sr", 0.2799, 0.7846, 0.9629], ["Hf", 0.6177, 0.9521, 0.811], ["O", 0.5668, 0.1936, 0.5543], ["O", 0.243, 0.1783, 0.4768], ["O", 0.3125, 0.6598, 0.8396], ["Hf", 0.7345, 0.2587, 0.9494], ["O", 0.3934, 0.3256, 0.5552], ["O", 0.3612, 0.7063, 0.9124], ["O", 0.6717, 0.8586, 0.8668], ["O", 0.7887, 0.0702, 0.6578], ["Hf", 0.4416, 0.239, 0.6781], ["Sr", 0.8495, 0.16, 0.7902], ["O", 0.5665, 0.844, 0.6931], ["O", 0.6936, 0.6678, 0.5689], ["O", 0.4441, 0.474, 0.8025], ["O", 0.8936, 0.869, 0.4577], ["Sr", 0.2649, 0.9888, 0.4875], ["O", 0.3416, 0.1026, 0.6739], ["Sr", 0.7044, 0.7276, 0.7268], ["Hf", 0.8808, 0.9963, 0.6216], ["Sr", 0.6326, 0.4974, 0.6861], ["Sr", 0.9793, 0.7547, 0.596], ["Sr", 0.3065, 0.7542, 0.5464], ["O", 0.594, 0.1352, 0.4557], ["O", 0.2697, 0.7811, 0.4808], ["Sr", 0.649, 0.7856, 0.626], ["O", 0.4617, 0.721, 0.6378], ["O", 0.6315, 0.6436, 0.9806], ["O", 0.9164, 0.8517, 0.9796], ["Hf", 0.4424, 0.7265, 0.691], ["O", 0.7457, 0.4928, 0.7477], ["O", 0.0834, 0.5978, 0.8093], ["O", 0.3354, 0.603, 0.6875], ["Sr", 0.8983, 0.9882, 0.5266], ["O", 0.5739, 0.6303, 0.8371], ["Hf", 0.626, 0.2429, 0.8537], ["Sr", 0.1693, 0.6842, 0.6986], ["O", 0.107, 0.1847, 0.7131], ["O", 0.2756, 0.6496, 0.7648], ["O", 0.8278, 0.8553, 0.6214], ["Sr", 0.881, 0.8647, 0.7884], ["Sr", 0.5367, 0.9908, 0.9499], ["O", 0.0539, 0.5254, 0.684], ["Sr", 0.0314, 0.1898, 0.5762], ["O", 0.5886, 0.0317, 0.7671], ["O", 0.266, 0.4517, 0.853], ["Hf", 0.173, 0.9568, 0.5853], ["O", 0.2011, 0.9657, 0.9525], ["O", 0.5437, 0.1333, 0.6985], ["Sr", 0.393, 0.4706, 0.7323], ["Sr", 0.1616, 0.1593, 0.775], ["O", 0.0158, 0.1023, 0.8165], ["Hf", 0.2627, 0.4086, 0.5602], ["Sr", 0.9945, 0.0168, 0.944], ["Hf", 0.2292, 0.5587, 0.8052], ["Sr", 0.7492, 0.5125, 0.6045], ["Sr", 0.0719, 0.2547, 0.4877], ["O", 0.0869, 0.1373, 0.9841], ["O", 0.5936, 0.2099, 0.9686], ["O", 0.717, 0.3145, 0.4807], ["O", 0.7757, 0.9994, 0.8142], ["Hf", 0.0708, 0.5688, 0.9316], ["O", 0.8748, 0.2155, 0.9671], ["O", 0.2456, 0.4964, 0.9376], ["O", 0.4803, 0.2532, 0.626], ["Hf", 0.2493, 0.0542, 0.9092], ["O", 0.5358, 0.9827, 0.603], ["O", 0.9418, 0.6428, 0.9162], ["O", 0.8397, 0.4428, 0.678], ["Hf", 0.9519, 0.8455, 0.6972], ["O", 0.2713, 0.0134, 0.7676], ["O", 0.7186, 0.9052, 0.5283], ["O", 0.31, 0.9604, 0.5537], ["O", 0.0014, 0.7354, 0.6621], ["O", 0.5279, 0.6333, 0.7256], ["Hf", 0.0598, 0.9963, 0.8519], ["O", 0.2777, 0.2031, 0.9161], ["O", 0.1319, 0.8176, 0.5578], ["O", 0.2158, 0.9038, 0.6319], ["Sr", 0.3655, 0.8412, 0.8664], ["Sr", 0.5135, 0.2811, 0.4979], ["O", 0.7922, 0.2299, 0.7315], ["O", 0.3165, 0.5577, 0.563], ["Sr", 0.482, 0.7576, 0.4692], ["Sr", 0.0177, 0.7178, 0.8563], ["O", 0.0777, 0.8508, 0.7278], ["O", 0.7466, 0.6409, 0.6644], ["O", 0.3934, 0.9895, 0.9086], ["Sr", 0.135, 0.2938, 0.8839], ["O", 0.7375, 0.4129, 0.9527], ["Sr", 0.2037, 0.842, 0.777], ["Sr", 0.5468, 0.6648, 0.9218], ["O", 0.9375, 0.1757, 0.5192], ["Sr", 0.2013, 0.2253, 0.6491], ["Hf", 0.7026, 0.7221, 0.8429], ["O", 0.2297, 0.3966, 0.6115], ["Sr", 0.5398, 0.9532, 0.5382], ["O", 0.7381, 0.9712, 0.9469]]}, "structure_after_r2scan": {"lattice_angstrom": [[12.697, 0.0, 0.0], [0.0, 12.697, 0.0], [0.0, 0.0, 36.851]], "sites_fractional": [["Ga", 0.9896, 0.9798, 0.4358], ["In", 0.3, 0.2643, 0.4312], ["Ga", 0.0384, 0.5452, 0.4166], ["In", 0.2293, 0.7283, 0.428], ["Ga", 0.52, 0.0306, 0.4365], ["In", 0.7087, 0.2405, 0.4365], ["Ga", 0.4724, 0.4878, 0.4266], ["In", 0.7805, 0.7853, 0.4356], ["Sb", 0.122, 0.3667, 0.3926], ["Sb", 0.3942, 0.1223, 0.3846], ["Sb", 0.1114, 0.8757, 0.3869], ["Sb", 0.3773, 0.6276, 0.384], ["Sb", 0.6103, 0.3745, 0.3857], ["Sb", 0.8794, 0.1319, 0.3972], ["Sb", 0.6215, 0.8816, 0.3921], ["Sb", 0.8761, 0.636, 0.3865], ["Ga", 0.9947, 0.2474, 0.3476], ["In", 0.2496, 0.9998, 0.3452], ["Ga", 0.001, 0.7525, 0.3433], ["In", 0.2451, 0.4952, 0.3443], ["Ga", 0.5023, 0.2509, 0.3426], ["In", 0.7556, 0.0059, 0.3477], ["Ga", 0.5054, 0.7558, 0.3457], ["In", 0.7478, 0.4973, 0.3449], ["Sb", 0.1164, 0.125, 0.3015], ["Sb", 0.3836, 0.375, 0.3015], ["Sb", 0.1164, 0.625, 0.3015], ["Sb", 0.3836, 0.875, 0.3015], ["Sb", 0.6164, 0.125, 0.3015], ["Sb", 0.8836, 0.375, 0.3015], ["Sb", 0.6164, 0.625, 0.3015], ["Sb", 0.8836, 0.875, 0.3015], ["Ga", 0.0, 0.0, 0.2584], ["In", 0.25, 0.25, 0.2584], ["Ga", 0.0, 0.5, 0.2584], ["In", 0.25, 0.75, 0.2584], ["Ga", 0.5, 0.0, 0.2584], ["In", 0.75, 0.25, 0.2584], ["Ga", 0.5, 0.5, 0.2584], ["In", 0.75, 0.75, 0.2584], ["Sb", 0.1164, 0.375, 0.2154], ["Sb", 0.3836, 0.125, 0.2154], ["Sb", 0.1164, 0.875, 0.2154], ["Sb", 0.3836, 0.625, 0.2154], ["Sb", 0.6164, 0.375, 0.2154], ["Sb", 0.8836, 0.125, 0.2154], ["Sb", 0.6164, 0.875, 0.2154], ["Sb", 0.8836, 0.625, 0.2154], ["Ga", 0.0, 0.25, 0.1723], ["In", 0.25, 0.0, 0.1723], ["Ga", 0.0, 0.75, 0.1723], ["In", 0.25, 0.5, 0.1723], ["Ga", 0.5, 0.25, 0.1723], ["In", 0.75, 0.0, 0.1723], ["Ga", 0.5, 0.75, 0.1723], ["In", 0.75, 0.5, 0.1723], ["Sb", 0.1164, 0.125, 0.1292], ["Sb", 0.3836, 0.375, 0.1292], ["Sb", 0.1164, 0.625, 0.1292], ["Sb", 0.3836, 0.875, 0.1292], ["Sb", 0.6164, 0.125, 0.1292], ["Sb", 0.8836, 0.375, 0.1292], ["Sb", 0.6164, 0.625, 0.1292], ["Sb", 0.8836, 0.875, 0.1292], ["Ga", 0.0023, 0.9965, 0.089], ["In", 0.2462, 0.2539, 0.0828], ["Ga", 0.0027, 0.4992, 0.0836], ["In", 0.2556, 0.745, 0.0849], ["Ga", 0.4988, 0.0012, 0.0856], ["In", 0.7508, 0.2473, 0.0873], ["Ga", 0.4957, 0.5037, 0.0868], ["In", 0.7594, 0.7412, 0.0864], ["Sb", 0.1107, 0.3774, 0.0357], ["Sb", 0.3863, 0.1251, 0.0383], ["Sb", 0.1201, 0.8798, 0.0455], ["Sb", 0.3848, 0.6186, 0.0385], ["Sb", 0.6196, 0.3811, 0.047], ["Sb", 0.8752, 0.1061, 0.0472], ["Sb", 0.6298, 0.8766, 0.0462], ["Sb", 0.8871, 0.6217, 0.0387], ["Ga", 0.9814, 0.2297, 0.0034], ["In", 0.2005, 0.0492, 0.0037], ["Ga", 0.007, 0.7601, 0.0002], ["In", 0.28, 0.4677, 0.9909], ["Ga", 0.4982, 0.2748, 0.0028], ["In", 0.789, 0.9535, 0.9985], ["Ga", 0.5379, 0.7356, 0.0052], ["In", 0.7221, 0.5184, 0.9993], ["O", 0.0949, 0.1068, 0.8948], ["O", 0.947, 0.9404, 0.8836], ["Hf", 0.7554, 0.7675, 0.5305], ["Hf", 0.3011, 0.5822, 0.8876], ["O", 0.8345, 0.9056, 0.7271], ["Sr", 0.4332, 0.998, 0.7243], ["O", 0.0136, 0.0005, 0.5836], ["Sr", 0.7701, 0.0328, 0.8782], ["O", 0.2494, 0.233, 0.8304], ["O", 0.5316, 0.5726, 0.4593], ["O", 0.1968, 0.1266, 0.5893], ["O", 0.7093, 0.341, 0.5908], ["Sr", 0.5049, 0.6216, 0.572], ["Sr", 0.4196, 0.3334, 0.9172], ["O", 0.3094, 0.3432, 0.6848], ["O", 0.5211, 0.3613, 0.7045], ["O", 0.988, 0.9779, 0.667], ["Sr", 0.4711, 0.7047, 0.7863], ["Hf", 0.8327, 0.3819, 0.7234], ["Hf", 0.3454, 0.3415, 0.8116], ["O", 0.727, 0.2245, 0.8976], ["Sr", 0.653, 0.1363, 0.6169], ["Sr", 0.3564, 0.4779, 0.6369], ["Sr", 0.7573, 0.2328, 0.5372], ["O", 0.4689, 0.8948, 0.8158], ["O", 0.5665, 0.4524, 0.5403], ["O", 0.4811, 0.7687, 0.5318], ["Sr", 0.83, 0.8014, 0.9203], ["O", 0.1005, 0.6827, 0.9731], ["O", 0.9077, 0.771, 0.5329], ["O", 0.3968, 0.3831, 0.4486], ["Sr", 0.1841, 0.9905, 0.6894], ["O", 0.7026, 0.258, 0.8086], ["Sr", 0.1305, 0.3828, 0.7218], ["O", 0.9007, 0.6969, 0.7226], ["Hf", 0.5333, 0.4874, 0.8461], ["O", 0.7215, 0.6656, 0.8925], ["Sr", 0.9189, 0.5755, 0.7737], ["Sr", 0.6743, 0.5165, 0.4926], ["Sr", 0.0234, 0.4299, 0.6301], ["Hf", 0.5566, 0.3574, 0.5832], ["O", 0.4796, 0.3189, 0.8499], ["O", 0.3381, 0.8388, 0.6975], ["Sr", 0.5901, 0.2442, 0.7526], ["O", 0.017, 0.4417, 0.9124], ["O", 0.6696, 0.8104, 0.7922], ["O", 0.4568, 0.9552, 0.4714], ["O", 0.2454, 0.4224, 0.7755], ["O", 0.7239, 0.7069, 0.4812], ["O", 0.9586, 0.3898, 0.7528], ["Sr", 0.6883, 0.0182, 0.7093], ["O", 0.2283, 0.9837, 0.8588], ["Sr", 0.399, 0.9264, 0.6324], ["O", 0.4888, 0.8148, 0.9673], ["Sr", 0.9347, 0.1583, 0.6865], ["O", 0.4083, 0.2435, 0.7771], ["O", 0.6641, 0.4168, 0.862], ["O", 0.0051, 0.2465, 0.6367], ["O", 0.1278, 0.35, 0.5336], ["O", 0.5483, 0.4839, 0.619], ["O", 0.8485, 0.6973, 0.8234], ["O", 0.1535, 0.6426, 0.891], ["Sr", 0.0526, 0.7912, 0.4921], ["O", 0.5885, 0.0942, 0.8492], ["O", 0.1021, 0.6339, 0.4468], ["O", 0.8169, 0.0942, 0.5814], ["O", 0.9272, 0.5859, 0.6176], ["Sr", 0.3843, 0.1523, 0.5795], ["Hf", 0.9096, 0.6126, 0.6724], ["Sr", 0.8254, 0.5025, 0.897], ["Sr", 0.3886, 0.0819, 0.8155], ["O", 0.4554, 0.5138, 0.8921], ["O", 0.4036, 0.3625, 0.9808], ["O", 0.0622, 0.8744, 0.819], ["O", 0.0729, 0.0015, 0.4752], ["Sr", 0.2941, 0.808, 0.9588], ["Hf", 0.6196, 0.9598, 0.8111], ["O", 0.5632, 0.2092, 0.5548], ["O", 0.2691, 0.1819, 0.477], ["O", 0.3131, 0.6659, 0.8384], ["Hf", 0.7341, 0.2667, 0.9488], ["O", 0.3811, 0.3342, 0.5582], ["O", 0.3658, 0.7079, 0.9114], ["O", 0.682, 0.8693, 0.8647], ["O", 0.7844, 0.0607, 0.6563], ["Hf", 0.4399, 0.2426, 0.6775], ["Sr", 0.8553, 0.173, 0.7885], ["O", 0.57, 0.8532, 0.693], ["O", 0.6932, 0.6771, 0.5689], ["O", 0.4456, 0.4822, 0.8007], ["O", 0.8985, 0.8809, 0.4558], ["Sr", 0.2721, 0.9903, 0.4877], ["O", 0.3428, 0.1067, 0.6701], ["Sr", 0.7048, 0.7397, 0.7256], ["Hf", 0.8847, 0.0027, 0.6189], ["Sr", 0.6304, 0.5051, 0.6851], ["Sr", 0.9889, 0.7604, 0.5938], ["Sr", 0.2949, 0.7487, 0.5428], ["O", 0.5915, 0.141, 0.4556], ["O", 0.2684, 0.7864, 0.4777], ["Sr", 0.6568, 0.8186, 0.6268], ["O", 0.476, 0.7375, 0.6328], ["O", 0.6261, 0.6393, 0.982], ["O", 0.9168, 0.8583, 0.978], ["Hf", 0.4488, 0.7322, 0.6856], ["O", 0.7464, 0.489, 0.7444], ["O", 0.0862, 0.6058, 0.8049], ["O", 0.3442, 0.6076, 0.6823], ["Sr", 0.897, 0.9957, 0.5265], ["O", 0.5757, 0.6371, 0.8361], ["Hf", 0.6291, 0.2523, 0.8526], ["Sr", 0.1776, 0.6878, 0.6961], ["O", 0.1092, 0.1856, 0.7124], ["O", 0.2831, 0.6545, 0.7626], ["O", 0.8347, 0.8634, 0.6097], ["Sr", 0.8809, 0.8739, 0.7894], ["Sr", 0.5411, 0.9916, 0.9484], ["O", 0.0532, 0.5324, 0.6865], ["Sr", 0.0258, 0.2021, 0.5743], ["O", 0.5774, 0.0403, 0.7683], ["O", 0.2666, 0.4582, 0.8507], ["Hf", 0.1738, 0.9687, 0.5816], ["O", 0.1883, 0.9769, 0.952], ["O", 0.545, 0.1412, 0.6977], ["Sr", 0.3944, 0.482, 0.7317], ["Sr", 0.1668, 0.1572, 0.7735], ["O", 0.0181, 0.1042, 0.8145], ["Hf", 0.2476, 0.4125, 0.5598], ["Sr", 0.9928, 0.0313, 0.9431], ["Hf", 0.2326, 0.5654, 0.8034], ["Sr", 0.7506, 0.5289, 0.6058], ["Sr", 0.0805, 0.2289, 0.4852], ["O", 0.0863, 0.1488, 0.9846], ["O", 0.5883, 0.2222, 0.9655], ["O", 0.6982, 0.331, 0.4819], ["O", 0.7756, 0.0132, 0.8118], ["Hf", 0.0732, 0.5769, 0.93], ["O", 0.8725, 0.2223, 0.968], ["O", 0.2442, 0.501, 0.9361], ["O", 0.4799, 0.2644, 0.6263], ["Hf", 0.2496, 0.0577, 0.9087], ["O", 0.5517, 0.9816, 0.6032], ["O", 0.9455, 0.6518, 0.9135], ["O", 0.846, 0.4485, 0.6747], ["Hf", 0.9581, 0.8506, 0.6987], ["O", 0.2786, 0.0119, 0.7643], ["O", 0.7167, 0.9125, 0.5273], ["O", 0.3213, 0.9683, 0.5557], ["O", 0.002, 0.7437, 0.6614], ["O", 0.5305, 0.6426, 0.723], ["Hf", 0.0634, 0.0033, 0.8512], ["O", 0.2921, 0.2037, 0.9137], ["O", 0.1316, 0.8388, 0.5502], ["O", 0.2086, 0.9092, 0.6278], ["Sr", 0.3641, 0.8431, 0.8654], ["Sr", 0.4953, 0.2957, 0.4992], ["O", 0.7887, 0.2307, 0.7286], ["O", 0.2989, 0.561, 0.5651], ["Sr", 0.4841, 0.7568, 0.4699], ["Sr", 0.0218, 0.7194, 0.8535], ["O", 0.088, 0.8546, 0.7266], ["O", 0.7512, 0.6515, 0.6649], ["O", 0.3818, 0.9703, 0.9153], ["Sr", 0.145, 0.3029, 0.8839], ["O", 0.7388, 0.4204, 0.952], ["Sr", 0.2059, 0.8437, 0.7771], ["Sr", 0.5499, 0.6649, 0.9222], ["O", 0.9311, 0.1798, 0.5168], ["Sr", 0.1926, 0.2225, 0.6486], ["Hf", 0.7041, 0.7292, 0.842], ["O", 0.2023, 0.3893, 0.6099], ["Sr", 0.5336, 0.9524, 0.5386], ["O", 0.7424, 0.9815, 0.9455]]}, "definitions": "The barrier for holes is the channel's valence edge less the insulator's, and that for electrons is the insulator's conduction edge less the channel's. By our own rule, the glass's valence edge passes over one filled level for every 20 anions, which in oxides usually puts it 0.2 to 0.7 eV under the highest, and with nitrogen can put it further. Its conduction edge passes over up to as many empty levels that are spread over fewer than ten atoms.", "notes_on_the_results": {"caveats": ["The channel has next to no gap in this calculation, and any that the real one has would lower the barrier for electrons."]}, "run_times": ["r²SCAN and HSE06 on the channel's crystal in our DFT code (8 atoms): 296 s on 16 vCPUs (Intel Xeon).", "melt, quench and vibrations of the glass with PET-MAD, 6 runs (99 atoms): 1,727 to 2,499 s each on 4 vCPUs (AMD EPYC).", "r²SCAN relaxation of the glass in our DFT code, 6 runs (99 atoms): 224 to 1,028 s each on 16 vCPUs (AMD EPYC, Intel Xeon).", "levels of the glass in our DFT code, once with HSE06 and twice with dielectric-dependent PBE0, 6 runs (99 atoms): 492 to 1,170 s each on 16 vCPUs (AMD EPYC, Intel Xeon).", "melt and quench of the insulator on the channel with PET-MAD, 10 runs (261 atoms): 684 to 2,355 s each on 16 vCPUs (AMD EPYC, Intel Xeon).", "r²SCAN relaxation of the stack in our DFT code, 10 runs (261 atoms): 625 to 1,396 s each on 16 vCPUs (AMD EPYC, Intel Xeon)."]}